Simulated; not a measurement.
{"formula": "Y2Ag3SnS6", "space_group": "C2/m", "property": "optical response and colour of a metal", "method": {"name": "r²SCAN", "program": "dft", "known_error": "In our tests on 21 metals, its reflectance near 633 nm missed the measured one by 4 percentage points in the median, but by 19 to 28 in copper, TiN and AuAl₂, and in an earlier test by 38 in VN."}, "notes": ["The spectrum is that of independent particles, without local fields or spin–orbit coupling. The free electrons' damping isn't calculated, but taken as 0.1 eV. The transitions between bands are smeared by 0.1 eV, and their lifetimes, which would smooth peaks and dips, are left out.", "A reflectance is a flat surface's at normal incidence, and the colour is that of its mirror reflection in daylight. They and ε are means over polarisations. The film is free-standing and has that mean ε, and the sunlight is AM1.5G. The sphere is far smaller than the wavelength, and a value for a range is a mean over photon energy. The dip is the lowest clear local minimum from 390 to 750 nm, and its place is only rough.", "r²SCAN puts the filled d bands of Ag too high, so any transitions from them begin too low, in a true metal by some tenths of an eV.", "The lowest plasmon is taken as the first energy at which ε₁ rises through zero with an ε₂ under 2, or under 5 if that zero is sharp. The strongest peak of energy loss can lie far higher."], "structure": {"cell": {"a": 17.397, "b": 3.932, "c": 7.583, "beta": 100.49}, "sites": [["Ag", "2a", 0, 0, 0], ["Ag", "4i", 0.3237, 0, 0.6627], ["Y", "4i", 0.3349, 0, 0.1642], ["Sn", "2c", 0, 0, 0.5], ["S", "4i", 0.1596, 0, 0.5813], ["S", "4i", 0.1736, 0, 0.0879], ["S", "4i", 0.4973, 0, 0.2442]], "relaxed_in": "r²SCAN", "starting_structure": "a calculated one from the Alexandria database"}, "values": {"unscreened_plasma_energy_of_free_electrons_eV": 1.93, "least_unscreened_plasma_energy_over_polarisations_eV": 1.23, "polarisation_of_plasmon_and_onset": "in the direction in which the crystal conducts best", "lowest_plasmon_eV": 0.65, "interband_onset_eV": 0.81, "width_of_clear_window_above_plasmon_eV": 0.16, "reflectance_percent": {"450 nm": 26, "550 nm": 28, "633 nm": 25, "650 nm": 26}, "permittivity_at_633_nm": {"ε1": 7.1, "ε2": 4.0}, "dip_in_reflectance": {"wavelength_nm": 610, "reflectance_percent": 24}, "interband_ε2": {"0.5 eV": 0.0, "0.75 eV": 0.31, "1 eV": 0.99, "1.25 eV": 3.1, "1.5 eV": 4.6, "2 eV": 3.5, "3 eV": 4.4, "5 eV": 10}, "colour_CIELAB": {"L*": 59, "a*": -3, "b*": 0, "C*": 3}, "sunlight_absorbed_by_an_opaque_piece_percent": 73, "daylight_through_a_10_nm_film_percent": 60, "width_of_hyperbolic_range_eV": 0.17, "absorption_of_a_small_sphere_in_water_um2_per_um3": {"400 to 700 nm": 6.8, "700 to 1350 nm": 3.2}, "mean_interband_ε2_from_800_to_2500_nm": 1.9}, "ground_state": {"method": "r²SCAN", "program": "dft", "energy_above_hull_meV_per_atom": 53, "magnetic_order": "none"}, "notes_on_the_results": {"notes": ["The free electrons' plasma energy is 1.93 eV (2.2 along b, 2.1 along c and 1.2 perpendicular to the bc plane). The plasmon is given for light polarised in the direction in which the crystal conducts best. With the transitions between bands, the lowest plasmon lies at 0.65 eV, where that polarisation's ε₁ rises through zero and ε₂, with the free electrons' part, is 1.9.", "Up to 8 eV, the mean ε₂ of the transitions between bands has local peaks of 4.9 at 1.7 eV, 4.6 at 2.4 eV and 11 at 5.4 eV. For light polarised in the direction in which the crystal conducts best, the ε₂ of the transitions between bands first reaches 1 at 0.81 eV. It stays under 1 from the plasmon up to 0.81 eV, which is a clear window of 0.16 eV.", "At 633 nm, depending on the polarisation, the reflectance runs from 22 to 27%, a contrast of 5 points.", "Between 0.5 and 5 eV, a small sphere of it in water absorbs with its most prominent peak at 0.58 eV, where its cross-section for each volume is 17 μm² per μm³ and ε is −3.1 + 2.3i for the polarisation that absorbs most. By 5 eV that cross-section has risen further, to 31. The sphere's plasmon needs ε₁ near −3.5 and a small ε₂.", "From 0.43 eV to 0.60 eV the crystal is hyperbolic: ε₁ is negative for one polarisation and positive for another, and in both larger in size than ε₂. The loss matters least at 0.47 eV, where ε is −10 + 4.2i along c and 3.3 + 1.4i perpendicular to the bc plane. Its lower end is set by the positive ε₁, and just beyond it ε is 1.6 + 1.9i perpendicular to the bc plane. Its upper end is set by the negative ε₁, and just beyond it ε is −1.8 + 2.0i at 4° from c.", "The remaining notes are on the crystal's structure and ground state.", "The ground state's Fermi level lies about 0.9 eV below a gap of about 0.9 eV, with 1 hole between them for every 12 atoms."]}, "run_times": {"this_property": ["r²SCAN single point with independent-particle optics (12 atoms, 240 k-points, 120-point k-mesh for the optics, 148 bands, k·p interpolation between the k-points): 36 s on 16 vCPUs (AMD EPYC)."]}}